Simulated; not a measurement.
{"formula": "CeNi9Si2", "space_group": "I4_1/amd", "property": "Bader charges", "method": {"name": "r²SCAN, with Bader's analysis of the density", "program": "our DFT code", "known_error": "In our tests on over 100 crystals, our DFT code's and VASP's mean charges of an element differed by 0.01 e in the median, and by about 0.3 e at most, in perchlorates, where our DFT code's match a calculation with all the electrons."}, "notes": ["Sites are numbered by element in the order of the structure's list, and are given only where an element's atoms differ by 0.05 e or more.", "A Bader charge is not an oxidation state: in a salt it's usually smaller, and in an alloy it also counts how the atoms share the space.", "Our own script averages the atoms' charges, and gives any maximum of the density on a bond between two like atoms of a non-metal or metalloid to those atoms.", "Electrons between the atoms, as in an electride, count as an atom's unless the density has a maximum there.", "The remaining notes are on the crystal's structure and ground state.", "r²SCAN leaves the 4f electron of trivalent Ce at the Fermi level, which can make an insulator a metal. A partly filled 4f shell has several states in r²SCAN, and a calculation can end in one that is up to 0.1 eV per atom above the lowest."], "structure": {"origin_choice": 2, "cell": {"a": 9.702, "c": 6.128}, "sites": [["Ce", "4a", 0, 0.75, 0.125], ["Ni", "4b", 0, 0.25, 0.375], ["Ni", "32i", 0.1243, 0.0472, 0.1867], ["Si", "8d", 0, 0, 0.5]], "relaxed_in": "r²SCAN", "starting_structure": "a calculated one from the Materials Project"}, "values": {"mean_charges_e": {"Ce": 1.6, "Ni": -0.27, "Si": 0.43}, "charges_of_unlike_sites_e": {"Ni1": -0.11, "Ni2": -0.29}, "mean_basin_volumes_Å3": {"Ce": 17.9, "Ni": 11.6, "Si": 10.7}}, "ground_state": {"method": "r²SCAN", "program": "our DFT code", "energy_above_hull_meV_per_atom": 0, "magnetic_order": "none"}, "run_times": {"this_property": ["Our DFT code, r²SCAN single point with Bader charges (24 atoms, 320 k-points): 55 s on 16 vCPUs (AMD EPYC)."]}}